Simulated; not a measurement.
{"formula": "LaZr2Pt2", "space_group": "I4/mmm", "property": "orbital make-up of the electronic states", "method": {"name": "r²SCAN, with Löwdin's projections of the states", "program": "our DFT code", "known_error": "In our tests on 61 crystals, our DFT code and VASP agreed within 0.05 eV on a centre and 1 point on a share nine times in ten, but another choice of orbitals often changes a share by 10 to 60% of itself, and typically moves a centre by 0.1 eV, or by 0.3 for an early metal's d and 0.7 for a metal's p."}, "notes": ["Our DFT code projects the states on free atoms' orbitals, made orthogonal by Löwdin's method, and our own script averages over energy, so counts and shares are approximate.", "A shell's centre is the mean energy of the middle 80% of its filled states, over all its element's atoms, and its marks are the means around their 10% and 90% points. Its count includes its share of the bonds, so a formally empty shell has one too.", "Energies are from the Fermi level, and states are counted down to −12 eV, or −17 for La 5d and Zr 4d. A shell may have gaps between its marks, so its centre is a mean and needn't be a level. Weight in a distant band can pull a mark far out, and the centre too.", "Densities of states are of both spins, and are converged to about 5%, except beside narrow peaks and in dips. Those at the Fermi level are averaged over about 0.1 eV, so beside a steep edge they take in its tail.", "The rest of the states lies in shells that aren't named, such as most elements' outer s, or in no orbital, as between the atoms. Most metals' empty p shells aren't projected on, so their neighbours' counts and shares take in part of that weight.", "The d shell of La is wide enough to take in part of the neighbours' states, so its weight in the filled states and at the Fermi level can be too high.", "The f shell of La is empty in the free atom, so its count is mixed in from other states, and its weight in the filled states and at the Fermi level depends much on the projection.", "These states are calculated without spin–orbit coupling, which would split Pt 5d."], "values": {"filled_shells": {"La 5d": {"electrons_per_atom": 2.2, "centre_eV": -1.91, "lower_mark_eV": -5.0, "upper_mark_eV": -0.2}, "La 4f": {"electrons_per_atom": 0.1, "centre_eV": -1.8, "lower_mark_eV": -4.6, "upper_mark_eV": -0.2}, "Zr 4d": {"electrons_per_atom": 3.0, "centre_eV": -2.57, "lower_mark_eV": -4.9, "upper_mark_eV": -0.5}, "Pt 5d": {"electrons_per_atom": 8.8, "centre_eV": -4.29, "lower_mark_eV": -5.0, "upper_mark_eV": -3.1}}, "states_at_the_fermi_level_per_eV_per_atom": 0.69, "mean_states_per_eV_per_atom_in_ranges_from_the_fermi_level": {"−1.5 to 0 eV": 0.67, "−0.3 to 0 eV": 0.67, "0 to 0.3 eV": 0.74, "0 to 1.5 eV": 1.24}, "shares_at_the_fermi_level_percent": {"Zr 4d": 34, "La 5d": 31, "Pt 5d": 9, "La 4f": 3, "the rest": 23}, "states_at_the_fermi_level_per_eV_per_atom_of_its_element": {"La 5d": 1.08, "La 4f": 0.1, "Zr 4d": 0.6, "Pt 5d": 0.15}}, "structure": {"cell": {"a": 4.662, "c": 10.839}, "sites": [["La", "2a", 0, 0, 0], ["Zr", "4d", 0, 0.5, 0.25], ["Pt", "4e", 0, 0, 0.3759]], "relaxed_in": "r²SCAN", "starting_structure": "a calculated one from the Open Quantum Materials Database"}, "ground_state": {"method": "r²SCAN", "program": "our DFT code", "energy_above_hull_meV_per_atom": 58, "magnetic_order": "none"}, "notes_on_the_results": {"notes": ["Within 1.5 eV of the Fermi level the density of states, per eV and atom and averaged over about 0.1 eV, is highest (2.09) at +1.15 eV. Within 1.5 eV of the Fermi level it is lowest (0.44) at −1.30 eV."]}, "run_times": {"this_property": ["Our DFT code, r²SCAN single point with density of states (5 atoms, 8×8×8 k-mesh, 15×15×15 k-mesh for the density of states): 35 s on 4 vCPUs (AMD EPYC)."]}}